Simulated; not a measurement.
{"formula": "Na4CrO4", "space_group": "P-1", "property": "magnetocrystalline anisotropy and orbital moments", "method": {"name": "r²SCAN with spin–orbit coupling, in the projected form, by second variation", "program": "dft", "known_error": "Our tests hardly cover such a crystal, and so don't give its error. r²SCAN has no unique form for spins that can tilt. On 60 random magnets with small cells, in the DFT code but with older PAW data and coarser k-meshes, the spin–orbit part in its multicollinear form, which we trust less, differed from the projected form's by a median of 21%, and had the other sign for 6. In the projected form, second variation came within 10% of self-consistent runs for 56 of the 58 of those that had both."}, "notes": ["These values belong to the calculated collinear order, which may well not be the real one, and another order would have others.", "The anisotropy is for 0 K, and includes the dipolar energy. We haven't tested the orbital moments against measurements.", "An element's sites are numbered as they come in the structure.", "The remaining notes are on the crystal's structure and ground state.", "In our tests on oxides, the gap in r²SCAN with a U missed measured ones by 0.5 eV on average, and was about as often too wide as too narrow.", "r²SCAN+U can choose the wrong magnetic order, or give one to a crystal that really has none."], "caution": "Some of these results are doubtful; see the notes after them.", "values": {"anisotropy_constant_MJ_per_m3": 0.0056, "anisotropy_energy_meV_per_magnetic_atom": 0.0043, "easy_axis": "[−0.55 1 0.06]", "hard_axis": "[0.69 0.01 1]", "direction_is_clear_of_the_known_error": false, "spin_magnetisation_T": 0.19, "orbital_moments_μB": {"spins along [−0.55 1 0.06]": {"Cr": -0.027}, "spins along [4 1 −2]": {"Cr": -0.026}}}, "structure": {"cell": {"a": 5.67, "b": 5.671, "c": 8.577, "alpha": 81.13, "beta": 71.39, "gamma": 68.27}, "sites": [["Na", "2i", 0.0203, 0.266, 0.4335], ["Na", "2i", 0.1044, 0.7333, 0.1814], ["Na", "2i", 0.2588, 0.2459, 0.0134], ["Na", "2i", 0.4483, 0.2411, 0.6025], ["Cr", "2i", 0.344, 0.7202, 0.7565], ["O", "2i", 0.1379, 0.5292, 0.8034], ["O", "2i", 0.2047, 0.9727, 0.6229], ["O", "2i", 0.3372, 0.4725, 0.3614], ["O", "2i", 0.3497, 0.8475, 0.9293]], "relaxed_in": "r²SCAN+U (U = 1 eV on Cr)", "starting_structure": "a calculated one from the Materials Project"}, "ground_state": {"method": "r²SCAN+U", "program": "dft", "energy_above_hull_meV_per_atom": 0, "magnetic_order": "ferromagnetic", "kind_of_order_is_decided_in_this_method": false}, "notes_on_the_results": {"notes": ["These values may be far off, even in sign, since it is an insulator whose Cr has 2 of one spin's d orbitals, and none of the other's, over 80% full.", "Spin–orbit coupling is added to the collinear state by second variation. In r²SCAN the spin moments within atomic spheres are Cr 1.48, O1 0.03, O2 0.03 μB. This calculation leaves out the U, so its moments and gap differ from the ground state's. Without spin–orbit coupling, and on a rough k-mesh, the gap is about 1.5 eV.", "The easiest direction comes out as [−0.55 1 0.06]. Spins along [4 1 −2] cost 0.0043 meV per magnetic atom more, and along [0.69 0.01 1], the hardest, 0.0184. The barrier between the first two is K = 0.0056 MJ/m³. K is less than semilocal functionals usually miss by in an insulator, so which direction is easier isn't settled.", "In meV per magnetic atom, the energy along [4 1 −2] less that along [−0.55 1 0.06] is made of +0.0041 from spin–orbit coupling in second variation and +0.0001 from the dipolar fields between the atoms (without a sample's shape). Half the change in each element's spin–orbit energy is Na +0.0000, Cr +0.0039, O +0.0002. That splits what two elements cause together equally between them, and would add up to the first part if second order were exact.", "Orbital moments are means over a site's atoms, projected on orthogonalised (Löwdin) atomic orbitals, in second variation, and positive where parallel to the atom's spin.", "The anisotropy field 2|K|/M would be 0.074 T and the hardness 0.44, but no field, magnetic hardness or energy product is given as a value, since K's sign isn't settled.", "The dipolar part is summed over the spin density of the run without spin–orbit coupling. It leaves out each atom's field on itself, taking an atom to be all the points that lie nearest to it. With touching spheres as the atoms, it would be −0.0010 meV per magnetic atom, in place of +0.0001.", "In its projected form, r²SCAN sees the spin density only along the direction that is being tested, so a tilt of the spins away from that direction has no exchange field.", "The finest k-mesh has 384 points, with a smearing of 0.05 eV. The directions are compared by their free energies at that smearing. The PAW data and the cutoff, of 594 eV, are the defaults of the DFT code.", "The remaining notes are on the crystal's structure and ground state.", "The magnetic order is undecided, since the lowest states are too close to rank with confidence.", "The gap depends on the order: in r²SCAN+U and on the same k-points, another state, with opposed spins and no net moment, has a gap that is 0.12 eV wider."]}, "run_times": {"this_property": ["r²SCAN single point (18 atoms, 48 k-points, spin-polarised): 27 s on 4 vCPUs (Intel Xeon).", "NumPy and SciPy, dipolar sum over the spin density: 14 s on 4 vCPUs (Intel Xeon).", "r²SCAN single point with force-theorem magnetic anisotropy, continued from the converged state (18 atoms, 48 k-points, 384-point k-mesh for the non-self-consistent bands, spin-polarised): 5.9 min on 4 vCPUs (Intel Xeon).", "Together these used 26 vCPU-minutes."]}}